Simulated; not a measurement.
{"guest": "B", "face": "ScSi(010)", "about": "B in place of Si, from the face inwards. That bears on whether it gathers at the face of a growing film of ScSi, or is buried in it. The face was cut from the crystal with a = 3.98, b = 9.87, c = 3.66 Å, with Sc outermost.", "method": "Plane-wave PAW DFT in VASP 6.6.1, with its usual datasets at 450 eV. rev-vdW-DF2 made the structures, from the proposals of the learned potential PET-MAD. RPBE, BEEF-vdW and r²SCAN+rVV10 are single points on those, with all lengths scaled to each one's own lattice. The face is an ideal one, in a small cell with no other defect, and energies are electronic unless they say otherwise. The slab is Sc24Si24, 12.5 Å thick with its lowest 16 atoms held, in a cell of 0.58 nm² by 26.1 Å. Its k-mesh is 3×3 for structures and 4×4 shifted for energies, which are extrapolated from a Gaussian smearing of 0.2 eV, and have a dipole correction. The slab's runs have no spin, and each state was tested for a magnet from one start in rev-vdW-DF2. Against rev-vdW-DF2's, lengths are +1.2% in RPBE, +0.1% in BEEF-vdW, +0.2% in r²SCAN+rVV10. The guest is counted from BH3 less 3/2 H2, in the gas, and the atom that it replaces from solid Si, which needn't be in equilibrium with this compound.", "search": "One Si atom was replaced in each of 3 of its planes. At each site, PET-MAD relaxed 32 starts up to 1.5 Å off the site, and DFT the lowest one or two that stayed within 2.4 Å of it and left the other atoms on theirs. Any structure in which whole planes of the film had slid was set aside, even if lower, since these values are for the unfaulted film. The guest may be lower between the atoms, on top of the face, or where a neighbour has filled the site, none of which is sought here, and nor is any barrier.", "known_errors": ["Our check against measurements, mostly quoted ones, had only lone atoms in pure metals, with no halogen and only two on a lattice site. It added the interstitials' zero-point energies. For the deepest H's energy against the enthalpy of solution in the bulk, in 14 cases (H), rev-vdW-DF2 was off by a mean 0.11 eV (24% of their mean size), and by 21% in the changes between them, which met our mark. The first figure is 42% in RPBE, 52% in BEEF-vdW and 23% in r²SCAN+rVV10. For the face's state against the deepest, beside the enthalpy of segregation, in 15 cases (C, S, Si and H), rev-vdW-DF2 was off by a mean 0.29 eV (23% of their mean size), and by 56% in the changes between them, which missed our mark. The first figure is 25% in RPBE, 25% in BEEF-vdW and 30% in r²SCAN+rVV10. Those on a lattice site were off by 0.70 eV (50%) and 0.75 eV (79%), against measurements that we had marked beforehand as weak.", "In random samples, the differences between a case's states and tops moved by a mean 0.01 eV (1% of their mean size) and at most 0.10 eV, in 174 cases, with two more k-points each way in rev-vdW-DF2. Lone atoms' formation energies then moved by a mean 0.01 eV (1% of their mean size) and at most 0.14 eV, in 171 cases. The Bader charges' grid wasn't tested.", "Our DFT code, a second code with its own datasets, differed on the energies between states and tops by a mean 0.02 eV (1% of their mean size) and at most 0.14 eV, in 122 cases, and in r²SCAN+rVV10 by a mean 0.02 eV (1% of their mean size) and at most 0.15 eV, in 122 cases. It didn't repeat the formation energies.", "On lattice sites, a larger slab moved those differences in rev-vdW-DF2 by a mean 0.11 eV (13% of their mean size) and at most 0.53 eV, in 18 cases, and the formation energies by a mean 0.09 eV (5% of their mean size) and at most 0.59 eV, in 20 cases.", "Between the atoms, a larger slab moved those differences in rev-vdW-DF2 by a mean 0.08 eV (4% of their mean size) and at most 0.37 eV, in 9 cases, and the formation energies by a mean 0.05 eV (4% of their mean size) and at most 0.20 eV, in 9 cases.", "With three times the starts, on the same potential, 1 of 119 states and 1 of 15 tops were new or over 0.05 eV lower."], "sites": [{"site_under_the_outermost_atoms_Å": 0.4, "the_guest_lies": "in the site", "formation_energy_eV": {"rev-vdW-DF2": -0.16, "RPBE": 0.12, "BEEF-vdW": 0.0, "r²SCAN+rVV10": -0.1, "range": "0.28 eV, of values near zero", "signs": "differ"}, "energy_over_that_at_5.4_Å_eV": {"rev-vdW-DF2": -0.07, "RPBE": -0.04, "BEEF-vdW": -0.06, "r²SCAN+rVV10": -0.06, "range": "0.03 eV, of values near zero", "signs": "agree"}, "in_rev-vdW-DF2": {"move_off_the_site_Å": 0.38, "height_over_the_clean_face's_outermost_atoms_Å": -0.78, "nearest_neighbours_Å": {"Si": [2.16, 2.16]}, "bader_charge_e": -1.73, "largest_move_of_a_film_atom_Å": 0.16, "it_and_its_neighbours_Å": "B 0.00 0.00 -0.78; Si 0.00 -1.75 -2.04; Si 0.00 1.75 -2.04"}}, {"site_under_the_outermost_atoms_Å": 2.1, "the_guest_lies": "in the site", "formation_energy_eV": {"rev-vdW-DF2": -0.12, "RPBE": 0.14, "BEEF-vdW": 0.04, "r²SCAN+rVV10": -0.07, "range": "0.26 eV, of values near zero", "signs": "differ"}, "energy_over_that_at_5.4_Å_eV": {"rev-vdW-DF2": -0.02, "RPBE": -0.01, "BEEF-vdW": -0.02, "r²SCAN+rVV10": -0.03, "range": "0.02 eV, of values near zero", "signs": "too near zero to tell"}, "in_rev-vdW-DF2": {"move_off_the_site_Å": 0.21, "height_over_the_clean_face's_outermost_atoms_Å": -1.87, "nearest_neighbours_Å": {"Si": [2.18, 2.18]}, "bader_charge_e": -1.65, "largest_move_of_a_film_atom_Å": 0.19, "it_and_its_neighbours_Å": "B 0.00 0.00 -1.87; Si 0.00 1.75 -0.57; Si 0.00 -1.75 -0.57"}}, {"site_under_the_outermost_atoms_Å": 5.4, "the_guest_lies": "in the site", "formation_energy_eV": {"rev-vdW-DF2": -0.09, "RPBE": 0.15, "BEEF-vdW": 0.06, "r²SCAN+rVV10": -0.04, "range": "0.24 eV, of values near zero", "signs": "differ"}, "in_rev-vdW-DF2": {"move_off_the_site_Å": 0.24, "height_over_the_clean_face's_outermost_atoms_Å": -5.62, "nearest_neighbours_Å": {"Si": [2.17, 2.17]}, "bader_charge_e": -1.65, "largest_move_of_a_film_atom_Å": 0.16, "it_and_its_neighbours_Å": "B 0.00 0.00 -5.62; Si 0.00 -1.73 -6.93; Si 0.00 1.73 -6.93"}}], "doubts": ["Some of these results are doubtful; see the notes after them."], "notes_on_the_results": {"doubts": ["The state at 0.4 Å may be a magnet, as its test with spin gave no usable energy.", "The state at 2.1 Å may be a magnet, as its test with spin gave no usable energy.", "The state at 5.4 Å may be a magnet, as its test with spin gave no usable energy."]}, "run_times": ["rev-vdW-DF2 single points on a crystal at several volumes in VASP, 2 runs (2 to 4 atoms): 395 to 665 s each on 16 vCPUs (AMD EPYC).", "RPBE single points on a crystal at several volumes in VASP, 2 runs (2 to 4 atoms): 23 to 237 s each on 16 vCPUs (AMD EPYC).", "BEEF-vdW single points on a crystal at several volumes in VASP, 2 runs (2 to 4 atoms): 395 to 801 s each on 16 vCPUs (AMD EPYC, Intel Xeon).", "r²SCAN+rVV10 single points on a crystal at several volumes in VASP, 2 runs (2 to 4 atoms): 367 to 716 s each on 16 vCPUs (AMD EPYC, Intel Xeon).", "a search with the learned potential PET-MAD, 4 runs (48 atoms): 35 to 49 s each on 16 vCPUs (AMD EPYC, Intel Xeon).", "rev-vdW-DF2 relaxation of a slab in VASP, with the learned potential PET-MAD choosing the steps, 5 runs (48 atoms): 338 to 656 s each on 16 vCPUs (AMD EPYC, Intel Xeon).", "rev-vdW-DF2 single point on a slab in VASP, with Bader's charges by critic2, 4 runs (48 atoms): 352 to 527 s each on 16 vCPUs (AMD EPYC, Intel Xeon).", "RPBE, BEEF-vdW and r²SCAN+rVV10 single points on a slab in VASP, 4 runs (48 atoms): 854 to 2,046 s each on 16 vCPUs (AMD EPYC, Intel Xeon).", "rev-vdW-DF2 test for spin in VASP, 4 runs (48 atoms): 796 to 2,307 s each on 16 vCPUs (AMD EPYC, Intel Xeon).", "rev-vdW-DF2 relaxation of a molecule, and its single points in four functionals, in VASP, 2 runs (2 to 4 atoms): 132 to 462 s each on 16 vCPUs (AMD EPYC)."]}